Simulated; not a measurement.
{"formula": "Ta4Mn2Si5", "space_group": "Ibam", "property": "magnetic ground state among collinear orders", "method": {"name": "r²SCAN", "program": "dft", "known_error": "On metals of V to Ni other than oxides and halides in our tests, it told rightly whether a magnet has a net moment or is an antiferromagnet in 82 of 96, made strong magnets' net moments 14% too large on average, and gave moments to 13 of 22 that have no magnetic order. Its competing phases and elements may have used any of our builds. Put on one zero, their energies agreed within 0.13 meV per atom in nine of ten, but about one magnetic run in fifty ended in another state."}, "notes": ["The moments are spins alone, and a site's is that within a sphere whose radius is about 0.4 of its atom's shortest bond.", "A label such as Ta1 counts that element's sites, in the structure's order.", "The values with spin–orbit coupling rest on a further run, with no atom moved and the spins started along c. All the others leave it out.", "Plain r²SCAN's moments in the antiferromagnetic metals that we tested were about right where the measured ones are large, but 1 to 2 μB too high where those are about 2 μB or less. Plain r²SCAN also gives moments, small or large, to many metals that have no magnetic order."], "caution": "Some of these results are doubtful; see the notes after them.", "structure": {"cell": {"a": 7.887, "b": 16.078, "c": 4.955}, "sites": [["Ta", "8j", 0.1113, 0.1415, 0], ["Ta", "8j", 0.2443, 0.4366, 0], ["Mn", "8g", 0, 0.3055, 0.25], ["Si", "4a", 0, 0, 0.25], ["Si", "8j", 0.0816, 0.5707, 0], ["Si", "8j", 0.2051, 0.7818, 0]], "relaxed_in": "r²SCAN", "starting_structure": "a calculated one from the Alexandria database"}, "values": {"magnetic_order": "antiferromagnetic", "kind_of_order_is_decided_in_this_method": true, "net_moment_μB_per_formula_unit": 0.0, "site_moments_μB": {"Ta1": [0.05, -0.05], "Mn": [2.64, -2.64]}, "with_spin_orbit": {"sizes_of_spin_moments_μB": {"Mn": 2.64}}, "without_it_on_the_same_k_points": {"sizes_of_spin_moments_μB": {"Mn": 2.64}}, "list_of_orders": [{"order": "the ground state's order (spins opposed in none of the Mn–Mn pairs at 2.47 Å, all at 4.35 Å and all at 6.23 Å)", "energy_meV_per_magnetic_atom": -29}, {"order": "spins opposed in none of the Mn–Mn pairs at 2.47 Å, all at 4.35 Å and none at 6.23 Å", "energy_meV_per_magnetic_atom": -8.8}, {"order": "spins opposed in none of the Mn–Mn pairs at 2.47 Å, half at 4.35 Å and all at 6.23 Å", "energy_meV_per_magnetic_atom": -7.8}, {"order": "spins opposed in none of the Mn–Mn pairs at 2.47 Å, half at 4.35 Å and none at 6.23 Å", "energy_meV_per_magnetic_atom": -4.8}, {"order": "parallel spins", "energy_meV_per_magnetic_atom": 0}, {"order": "spins opposed in all of the Mn–Mn pairs at 2.47 Å, all at 4.35 Å and none at 6.23 Å", "energy_meV_per_magnetic_atom": 242}]}, "ground_state": {"method": "r²SCAN", "program": "dft", "energy_above_hull_meV_per_atom": 44}, "notes_on_the_results": {"notes": ["By their coarse meshes of k-points, the list's energies can be several meV off.", "Spins are parallel out to 2.48 Å, and opposed in all of the Mn–Mn pairs at 4.33 Å and in none at 4.96 Å. The spins form alternating (110) layers, 2.8 to 4.3 Å apart.", "This is the lowest state found from 23 collinear starts. The list's distances and energies, per Mn, are from rougher runs with fewer k-points, on the structure relaxed from parallel spins. With the two compared states relaxed and with the full k-points, this state lies 30 meV per Mn below parallel spins. The list leaves out further states, from +5.3 up."]}}